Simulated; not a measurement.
{"material": "HfO2 with La on 6.25% of the cation sites and W on 3.12% of the cation sites, stress-free", "series": ["Fluorite oxides with 2 La on cation sites and 1 W on cation sites, in a cell of 32 formula units, stress-free: the host changes", "HfO2 with 2 X on cation sites and 1 W on cation sites, in a cell of 32 formula units, stress-free: the element X changes", "HfO2 with 2n La on cation sites and n W on cation sites, in a cell of 32 formula units, stress-free: the number n changes"], "method": "Plane-wave PAW DFT in our DFT code, with static nuclei, in a neutral periodic cell of 32 formula units, Hf29La2WO64. Structures were searched with the learned potential PET-MAD, which also proposed the steps, and relaxed on r²SCAN+rVV10's forces at the k-point (¼, ¼, ¼). Values in r²SCAN, PBEsol and LDA are each relaxed again in that functional, on its own lattice, and HSE06's are single points on the r²SCAN+rVV10 structures. Energies, gaps and charges are taken on four k-points that include Γ, after a search for lower electronic states, which also tries spin in the main method, and in the others if the gap is narrow. A gap is between the last filled and the first empty level there, a defect's included. The smooth cutoff is centred at 570 eV, or 510 eV in HSE06. The cell's edges are free and its angles held. The polar phase's long axis is a, its polar and spacer layers alternate along b, and its polar axis is c. Space groups are those of the pure oxides. The starting state was tested for a plateau by relaxing its atoms further, towards 0.001 eV/Å, and then its cell if they moved, and any fall of over 0.5 meV per formula unit was kept. The reversed states and any minimum on a route weren't tested so. The cations are in one fixed quasi-random arrangement. Coordinations are Hoppe's effective ones, with their weighted bond lengths. The dopants' and vacancies' sites aren't searched again in the reversed state, so it can differ in energy. Uniform reversal is a climbing elastic band on which the rows of anions along c are held in step, as is the ions' net shift along a and b. The atoms are otherwise free. A barrier is its top over the starting state. That top wasn't tested for a second unstable direction, so a lower way may lie beside it. The polarisation is half the charge that a reversal moves along c, by Berry phases. Those phases, and the images' and the reversed state's energies, are at (¼, ¼, ¼). The steepest slope is the field along c at which the band's own path would run downhill throughout. Nothing is relaxed in a field, so it only estimates the intrinsic coercive field. Real films switch by nuclei and moving walls, at lower fields. The free path holds no atoms, and its barrier depends on the cell's size. It was searched with PET-MAD, on which its way between the saddles rests. The other methods have only the saddle that is highest in the main one.", "known_errors": ["The checks against measurements give mean differences, for r²SCAN+rVV10 unless another method is named. Our marks were set beforehand. A value's is in brackets, and changes between compositions or stresses have to be within 50% of their size, with 80% going the right way.", "The polarisation by the tetragonal route, against spontaneous ones inferred from Y-doped HfO2 films: 12% off on 3 values (mark 20%). This met our marks.", "That polarisation, against √3 times the remanent one of (111) HfO2 films with Ce, Y or Zr: 2.1 times as large on 5 values (mark 20%); the changes are 46% off; 2 of 2 go the right way. This missed our marks. A remanent value counts only the part of a film that is polar and switches.", "The steepest slope of a uniform reversal's energy against its polarisation, on the route where it's least, against the coercive fields along c of (111) HfO2 films with Ce, Y or Zr: 7.7 times as large on 5 values (mark 50%). This missed our marks. Films switch by nuclei and moving walls.", "Barriers have no measured values. Other dopants weren't checked, nor the effects of vacancies or strain.", "VASP's r²SCAN+rVV10 differs by 4% on 22 barriers (of 74 meV per formula unit on average).", "In undoped crystals, on 24 barriers (of 106 meV per formula unit on average), the differences from the RPA are 5% for r²SCAN+rVV10, 7% for r²SCAN, 5% for PBEsol, 9% for LDA and 12% for HSE06.", "The free path is searched twice, the second time harder, and the lower sound one is kept. ", "Our DFT code warns that the Berry phases' mesh is coarse, but 2×2×4 k-points changed 15 polarisations by 0.3% at most.", "Another quasi-random arrangement of the dopants changed 48 uniform barriers by 11% on average, and 37 meV per formula unit at most."], "starting_state": {"r²SCAN+rVV10": {"a_b_c_A": [5.263, 5.062, 5.082], "volume_per_cation_site_A3": 33.84, "by_element": {"La": {"coordination": 6.8, "bond_A": 2.368, "bader_charge_e": 2.15}, "Hf": {"coordination": 6.7, "bond_A": 2.132, "bader_charge_e": 2.73}, "W": {"coordination": 6.1, "bond_A": 1.964, "bader_charge_e": 3.13}, "O": {"coordination": 3.3, "bond_A": 2.127, "bader_charge_e": -1.35}}, "mean_anion_shifts_from_fluorite_A": {"tetragonal_along_a": 0.352, "polar_along_c": 0.279, "antipolar_along_c": 0.278}}, "gap_eV": {"r²SCAN+rVV10": 2.9, "HSE06": 3.96}}, "uniform_reversal": {"by the tetragonal structure": {"motion": "The threefold oxygens go back through their fluorite sites, and the same layers end polar.", "barrier_meV_per_formula_unit": {"r²SCAN+rVV10": 54.2, "r²SCAN": 52.9, "PBEsol": 49.8, "LDA": 50.0, "HSE06": 48.0}, "polarisation_uC_per_cm2": {"r²SCAN+rVV10": 51.6, "r²SCAN": 49.1, "PBEsol": 51.6, "LDA": 54.3}, "steepest_slope_as_a_field_there_and_back_MV_per_cm": {"r²SCAN+rVV10": [11.6, 13.8], "r²SCAN": [11.0, 11.9], "PBEsol": [11.8, 13.4], "LDA": [13.0, 15.0]}, "reversed_state's_energy_meV_per_formula_unit": {"r²SCAN+rVV10": -10.5, "r²SCAN": -10.3, "PBEsol": -9.6, "LDA": -9.9}, "r²SCAN+rVV10": {"band": "It began as a straight one by the undistorted tetragonal structure, since a band by way of the relaxed tetragonal minimum was higher.", "anions'_mean_travel_against_the_cations_A": 0.56, "effective_charge_of_an_anion_over_that_travel_e": -1.95, "images": {"charge_switched_uC_per_cm2": [0.0, 7.2, 14.5, 22.2, 30.6, 37.6, 51.8, 62.0, 72.2, 81.3, 89.1, 96.3, 103.1], "energy_meV_per_formula_unit": [0.0, 7.4, 23.5, 41.3, 51.6, 52.9, 50.1, 54.2, 50.6, 37.7, 16.5, -2.6, -10.5], "largest_force_left_eV_per_A": 0.04}}, "top": {"r²SCAN+rVV10": {"a_b_c_A": [5.241, 5.095, 5.081], "volume_per_cation_site_A3": 33.92, "by_element": {"La": {"coordination": 7.6, "bond_A": 2.402, "bader_charge_e": 2.15}, "Hf": {"coordination": 6.4, "bond_A": 2.129, "bader_charge_e": 2.73}, "W": {"coordination": 4.9, "bond_A": 1.881, "bader_charge_e": 3.11}, "O": {"coordination": 3.1, "bond_A": 2.123, "bader_charge_e": -1.35}}, "mean_anion_shifts_from_fluorite_A": {"tetragonal_along_a": 0.283, "polar_along_c": -0.051, "antipolar_along_c": -0.064}}, "gap_eV": {"r²SCAN+rVV10": 3.12, "HSE06": 4.19}}}, "with the layers changing roles": {"motion": "The spacer layers turn polar as the polar ones turn into spacers. Halfway is the Pbcn structure, or the tetragonal one where the antipolar shift vanishes.", "barrier_meV_per_formula_unit": {"r²SCAN+rVV10": 74.6, "r²SCAN": 48.7, "PBEsol": 72.5, "HSE06": 37.1}, "HSE06_along_the_band": {"about": "The r²SCAN+rVV10 top is image 8, where the start is 0. HSE06 was run on each inner image whose r²SCAN+rVV10 energy over the start is positive and exceeds 80% of HSE06's at that top, and its highest counts as its top. Its own path wasn't relaxed.", "energy_by_image_meV_per_formula_unit": {"2": 14.5, "3": 25.2, "4": 18.0, "5": 5.1, "6": -5.2, "7": 11.7, "8": 33.4, "9": 37.1, "10": 26.8}}, "another_way": "In r²SCAN+rVV10 this band keeps an antipolar shift halfway, as the Pbcn structure does. A second band to the same state, begun by the tetragonal structure, has a barrier of 57.2 meV per formula unit. So this route's other values aren't for the lowest way to that state.", "polarisation_uC_per_cm2": {"r²SCAN+rVV10": 52.2, "r²SCAN": 49.8, "PBEsol": 52.2, "LDA": 54.8}, "steepest_slope_as_a_field_there_and_back_MV_per_cm": {"r²SCAN+rVV10": [11.7, 12.6], "r²SCAN": [14.6, 9.8], "PBEsol": [11.2, 12.3]}, "reversed_state's_energy_meV_per_formula_unit": {"r²SCAN+rVV10": 2.8, "r²SCAN": 3.4, "PBEsol": 2.4, "LDA": 2.0}, "no_field": "In LDA the band takes another way, or is too irregular for one.", "antipolar_shift_near_halfway_A": {"r²SCAN+rVV10": 0.38, "r²SCAN": 0.39, "PBEsol": 0.38, "LDA": 0.02}, "r²SCAN+rVV10": {"anions'_mean_travel_against_the_cations_A": 0.565, "effective_charge_of_an_anion_over_that_travel_e": -1.95, "images": {"charge_switched_uC_per_cm2": [0.0, 9.4, 20.1, 31.7, 42.6, 48.0, 52.3, 56.2, 64.2, 73.1, 83.2, 94.4, 104.3], "energy_meV_per_formula_unit": [0.0, 11.0, 35.2, 59.4, 67.2, 64.6, 61.4, 68.0, 74.5, 67.3, 45.6, 16.3, 2.8], "largest_force_left_eV_per_A": 0.04}}, "top": {"r²SCAN+rVV10": {"a_b_c_A": [5.53, 5.041, 5.14], "volume_per_cation_site_A3": 35.81, "by_element": {"La": {"coordination": 6.5, "bond_A": 2.368, "bader_charge_e": 2.16}, "Hf": {"coordination": 5.7, "bond_A": 2.087, "bader_charge_e": 2.73}, "W": {"coordination": 5.4, "bond_A": 1.911, "bader_charge_e": 3.16}, "O": {"coordination": 2.8, "bond_A": 2.083, "bader_charge_e": -1.35}}, "mean_anion_shifts_from_fluorite_A": {"tetragonal_along_a": 0.468, "polar_along_c": -0.078, "antipolar_along_c": 0.3}}, "gap_eV": {"r²SCAN+rVV10": 3.36, "HSE06": 4.43}}}, "across the cation planes": {"motion": "The threefold oxygens go on through a plane of cations, by the Pbcm structure. That moves charge the opposite way to the other two routes.", "barrier_meV_per_formula_unit": {"r²SCAN+rVV10": 153.3, "r²SCAN": 166.0, "PBEsol": 153.5, "LDA": 150.2, "HSE06": 182.6}, "polarisation_uC_per_cm2": {"r²SCAN+rVV10": 68.1, "r²SCAN": 69.8, "PBEsol": 68.3, "LDA": 67.8}, "steepest_slope_as_a_field_there_and_back_MV_per_cm": {"r²SCAN+rVV10": [17.6, 17.5], "r²SCAN": [18.4, 18.3], "PBEsol": [18.1, 18.1], "LDA": [18.7, 18.3]}, "reversed_state's_energy_meV_per_formula_unit": {"r²SCAN+rVV10": 2.8, "r²SCAN": 3.4, "PBEsol": 2.5, "LDA": 2.0}, "r²SCAN+rVV10": {"anions'_mean_travel_against_the_cations_A": 0.706, "effective_charge_of_an_anion_over_that_travel_e": -2.04, "images": {"charge_switched_uC_per_cm2": [0.0, 7.3, 17.3, 31.2, 48.2, 68.0, 86.8, 103.3, 117.2, 128.2, 136.2], "energy_meV_per_formula_unit": [0.0, 8.3, 37.5, 88.6, 135.2, 153.2, 137.6, 96.0, 46.1, 12.8, 2.8], "largest_force_left_eV_per_A": 0.07}}, "top": {"r²SCAN+rVV10": {"a_b_c_A": [5.277, 4.992, 5.029], "volume_per_cation_site_A3": 33.11, "by_element": {"La": {"coordination": 6.9, "bond_A": 2.395, "bader_charge_e": 2.13}, "Hf": {"coordination": 6.3, "bond_A": 2.121, "bader_charge_e": 2.71}, "W": {"coordination": 5.6, "bond_A": 1.923, "bader_charge_e": 3.11}, "O": {"coordination": 3.0, "bond_A": 2.109, "bader_charge_e": -1.35}}, "mean_anion_shifts_from_fluorite_A": {"tetragonal_along_a": 0.364, "polar_along_c": 0.624, "antipolar_along_c": 0.624}}, "gap_eV": {"r²SCAN+rVV10": 2.84, "HSE06": 3.86}}}}, "easiest_uniform_route": {"r²SCAN+rVV10": "by the tetragonal structure", "r²SCAN": "with the layers changing roles", "HSE06": "with the layers changing roles", "note": "r²SCAN+rVV10 counts the second band with the layers changing roles. The other methods have only the first bands."}, "lowest_free_path_found": {"search": "PET-MAD relaxed 14 paths, towards 3 reversed states. The one that was kept, by its r²SCAN+rVV10 top, began as the route by the tetragonal structure, taken as a moving front. It has 4 high summits in PET-MAD, of which r²SCAN+rVV10 refined 1. No path began from the second, lower band with the layers changing roles, which might have led to a lower one.", "barrier_meV_per_formula_unit": {"r²SCAN": 37.5, "PBEsol": 36.8, "LDA": 36.4, "HSE06": 31.7}, "r²SCAN+rVV10": {"barrier_eV_per_cell": 1.27, "barrier_over_the_lowest_uniform_one": 0.73, "rows_of_oxygen_at_the_top": {"under a fifth of the way": 0, "on their way": 7, "over four fifths of the way": 1}}, "top": {"r²SCAN+rVV10": {"a_b_c_A": [5.236, 5.097, 5.09], "volume_per_cation_site_A3": 33.97, "by_element": {"La": {"coordination": 7.9, "bond_A": 2.416, "bader_charge_e": 2.16}, "Hf": {"coordination": 6.5, "bond_A": 2.131, "bader_charge_e": 2.73}, "W": {"coordination": 4.5, "bond_A": 1.846, "bader_charge_e": 3.11}, "O": {"coordination": 3.1, "bond_A": 2.124, "bader_charge_e": -1.35}}, "mean_anion_shifts_from_fluorite_A": {"tetragonal_along_a": 0.277, "polar_along_c": -0.007, "antipolar_along_c": -0.065}}, "gap_eV": {"r²SCAN+rVV10": 3.27, "HSE06": 4.36}}}, "changes": {"from": "HfO2, stress-free", "the barrier to uniform reversal by the tetragonal structure, in meV per formula unit": {"r²SCAN+rVV10": -31.4, "r²SCAN": -31.7, "PBEsol": -30.0, "LDA": -28.9, "HSE06": -32.2, "methods_agree_on_the_sign": "yes"}, "the barrier to uniform reversal with the layers changing roles, in meV per formula unit": {"r²SCAN+rVV10": -18.2, "r²SCAN": -16.8, "PBEsol": -17.8, "HSE06": -14.9, "methods_agree_on_the_sign": "yes among these, but there is no value in LDA"}, "the barrier to uniform reversal across the cation planes, in meV per formula unit": {"r²SCAN+rVV10": -14.4, "r²SCAN": -16.0, "PBEsol": -17.0, "LDA": -16.0, "HSE06": -17.5, "methods_agree_on_the_sign": "yes"}, "the barrier on the lowest free path found, in meV per formula unit": {"r²SCAN+rVV10": -21.3, "r²SCAN": -27.9, "PBEsol": -23.2, "LDA": -23.3, "methods_agree_on_the_sign": "yes", "note": "The two paths lead to different reversed states, by different routes, which the methods can rank differently."}, "the polarisation that reverses by the tetragonal structure, in μC/cm²": {"r²SCAN+rVV10": -2.3, "r²SCAN": -3.1, "PBEsol": -2.8, "LDA": -2.6, "methods_agree_on_the_sign": "yes"}, "the polarisation that reverses across the cation planes, in μC/cm²": {"r²SCAN+rVV10": -0.1, "r²SCAN": 0.5, "PBEsol": 0.6, "LDA": 0.4, "methods_agree_on_the_sign": "too close to tell"}}, "r²SCAN+rVV10_structure_at_the_top_by_the_tetragonal_structure": {"cell_A": [[10.481, 0.0, 0.0], [0.0, 10.191, 0.0], [0.0, 0.0, 10.162]], "fractional_positions": {"La": "0.0017 0.9935 0.0204; 0.5009 0.5001 0.5211", "Hf": "0.9983 0.0059 0.5186; 0.9921 0.2502 0.2678; 0.0038 0.2523 0.7687; 0.9995 0.4906 0.0181; 0.9978 0.5113 0.5228; 0.9955 0.7516 0.2735; 0.0045 0.7403 0.7749; 0.2632 0.9992 0.2707; 0.2560 0.0034 0.7760; 0.2452 0.2482 0.0203; 0.2422 0.2406 0.5285; 0.2541 0.5032 0.7743; 0.2576 0.7500 0.0212; 0.2350 0.7567 0.5268; 0.4995 0.0032 0.0197; 0.4945 0.0005 0.5229; 0.5140 0.2407 0.2705; 0.5017 0.2487 0.7748; 0.5042 0.5004 0.0187; 0.5144 0.7570 0.2674; 0.5009 0.7498 0.7718; 0.7577 0.0012 0.2733; 0.7541 0.0015 0.7695; 0.7433 0.2485 0.0232; 0.7474 0.2450 0.5296; 0.7629 0.5063 0.2727; 0.7553 0.4968 0.7710; 0.7441 0.7511 0.0096; 0.7436 0.7525 0.5239", "W": "0.2691 0.4995 0.2702", "O": "0.1560 0.1178 0.1542; 0.0955 0.1549 0.4075; 0.1490 0.1088 0.6420; 0.1181 0.1382 0.8859; 0.0905 0.3510 0.1301; 0.1707 0.4030 0.3824; 0.0953 0.3614 0.6285; 0.1521 0.3808 0.8920; 0.1739 0.5923 0.1491; 0.0973 0.6468 0.4041; 0.1433 0.6120 0.6455; 0.1041 0.6251 0.9024; 0.1201 0.8379 0.1478; 0.1552 0.9004 0.4015; 0.0858 0.8569 0.6329; 0.1570 0.8653 0.8818; 0.4007 0.1374 0.1444; 0.3520 0.1262 0.3997; 0.3974 0.1338 0.6473; 0.3569 0.1183 0.9018; 0.3349 0.3995 0.1281; 0.4030 0.3810 0.3545; 0.3413 0.3752 0.6459; 0.4035 0.3706 0.8947; 0.4135 0.6319 0.1480; 0.3381 0.6260 0.3823; 0.3802 0.6477 0.6525; 0.3545 0.6160 0.9031; 0.3573 0.8873 0.1343; 0.4063 0.8742 0.3863; 0.3386 0.8953 0.6309; 0.3990 0.8716 0.8912; 0.6455 0.1151 0.1469; 0.6026 0.1237 0.4018; 0.6456 0.1120 0.6450; 0.6016 0.1333 0.9007; 0.5907 0.3605 0.1329; 0.6670 0.3658 0.3835; 0.6136 0.3565 0.6528; 0.6534 0.3845 0.8977; 0.6635 0.6152 0.1383; 0.6152 0.6363 0.3864; 0.6530 0.6282 0.6576; 0.5993 0.6347 0.9009; 0.6019 0.8671 0.1321; 0.6549 0.8786 0.3900; 0.5882 0.8633 0.6341; 0.6447 0.8832 0.8885; 0.8833 0.1330 0.1552; 0.8502 0.1291 0.4010; 0.8996 0.1368 0.6456; 0.8475 0.1293 0.8910; 0.8436 0.3798 0.1369; 0.9182 0.3923 0.3825; 0.8516 0.3891 0.6333; 0.9026 0.3734 0.8872; 0.9196 0.6153 0.1522; 0.8537 0.6352 0.3978; 0.8964 0.6373 0.6434; 0.8532 0.6161 0.8997; 0.8446 0.8632 0.1451; 0.9085 0.8917 0.3794; 0.8382 0.8985 0.6201; 0.8847 0.8613 0.8721"}}, "notes_on_the_results": {"doubts": ["In LDA the band with the layers changing roles settled on another way than in r²SCAN+rVV10, so its top (51.7 meV per formula unit) isn't counted as this route's barrier."]}, "run_times": ["tighter r²SCAN+rVV10 relaxations of the phases in our DFT code, 15 runs (96 atoms): 56 to 253 s each on 8 vCPUs (AMD EPYC, Intel Xeon).", "one route's r²SCAN+rVV10 relaxations and elastic bands in our DFT code, with starts and steps from PET-MAD, 5 runs (96 atoms): 905 to 3,004 s each on 8 vCPUs (AMD EPYC, Intel Xeon).", "a search for paths with PET-MAD, and its r²SCAN+rVV10 saddles in our DFT code, 2 runs (96 atoms): 1,556 to 2,730 s each on 16 vCPUs (Intel Xeon).", "r²SCAN+rVV10 single points in our DFT code, with a search for lower electronic states and Bader charges (96 atoms): 1,524 s on 8 vCPUs (AMD EPYC).", "the phases, bands and saddle relaxed again in r²SCAN, in our DFT code, with steps from PET-MAD (96 atoms): 3,767 s on 8 vCPUs (Intel Xeon).", "tighter r²SCAN relaxations of the phases in our DFT code (96 atoms): 940 s on 8 vCPUs (Intel Xeon).", "r²SCAN single points in our DFT code, with a search for lower electronic states (96 atoms): 2,136 s on 8 vCPUs (Intel Xeon).", "the phases, bands and saddle relaxed again in PBEsol, in our DFT code, with steps from PET-MAD (96 atoms): 1,237 s on 8 vCPUs (AMD EPYC).", "tighter PBEsol relaxations of the phases in our DFT code (96 atoms): 281 s on 8 vCPUs (AMD EPYC).", "PBEsol single points in our DFT code, with a search for lower electronic states (96 atoms): 774 s on 8 vCPUs (Intel Xeon).", "the phases, bands and saddle relaxed again in LDA, in our DFT code, with steps from PET-MAD (96 atoms): 3,845 s on 8 vCPUs (AMD EPYC).", "tighter LDA relaxations of the phases in our DFT code (96 atoms): 172 s on 8 vCPUs (AMD EPYC).", "LDA single points in our DFT code, with a search for lower electronic states (96 atoms): 226 s on 8 vCPUs (Intel Xeon).", "HSE06 single points in our DFT code, with a search for lower electronic states, 2 runs (96 atoms): 85 to 87 s each on one H100.", "r²SCAN+rVV10 single points in our DFT code, with a search for lower electronic states and Berry phases (96 atoms): 7,098 s on 8 vCPUs (Intel Xeon).", "r²SCAN single points in our DFT code, with a search for lower electronic states and Berry phases (96 atoms): 2,957 s on 8 vCPUs (AMD EPYC 9755).", "PBEsol single points in our DFT code, with a search for lower electronic states and Berry phases (96 atoms): 775 s on 8 vCPUs (Intel Xeon).", "LDA single points in our DFT code, with a search for lower electronic states and Berry phases (96 atoms): 563 s on 8 vCPUs (AMD EPYC).", "r²SCAN+rVV10 single points in our DFT code, with a search for lower electronic states, 3 runs (96 atoms): 278 to 559 s each on 8 vCPUs (AMD EPYC, Intel Xeon)."]}